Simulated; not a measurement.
{"formula": "C14H9ClN4O2", "space_group": "P2_1", "property": "band gap", "method": {"name": "HSE06, without phonons or spin–orbit coupling, but for the values that name the coupling", "program": "dft", "known_error": ""}, "structure": {"cell": {"a": 7.533, "b": 6.809, "c": 12.357, "beta": 91.23}, "sites": [["C", "2a", 0.0252, -0.0019, 0.3747], ["C", "2a", 0.0855, 0.3951, 0.1375], ["C", "2a", 0.0751, 0.0728, 0.4755], ["C", "2a", 0.145, 0.393, 0.032], ["C", "2a", 0.152, 0.958, 0.2979], ["C", "2a", 0.1973, 0.4419, 0.2248], ["C", "2a", 0.2526, 0.1095, 0.5], ["C", "2a", 0.3222, 0.441, 0.0127], ["C", "2a", 0.3294, 0, 0.3201], ["C", "2a", 0.3733, 0.4885, 0.2048], ["C", "2a", 0.3775, 0.0769, 0.4212], ["C", "2a", 0.3892, 0.4359, 0.9032], ["C", "2a", 0.4351, 0.4892, 0.0999], ["C", "2a", 0.4503, 1.0005, 0.1351], ["H", "2a", -0.0253, 0.1036, 0.5346], ["H", "2a", 0.0562, 0.3538, 0.9654], ["H", "2a", 0.113, 0.4691, 0.6446], ["H", "2a", 0.1135, 0.8925, 0.221], ["H", "2a", 0.1479, 0.4394, 0.3065], ["H", "2a", 0.2956, 0.1687, 0.5777], ["H", "2a", 0.3382, 0.0741, 0.0979], ["H", "2a", 0.4626, 0.5214, 0.2722], ["H", "2a", 0.4269, 0.0231, 0.9139], ["O", "2a", 0.3623, 0.7337, 0.622], ["O", "2a", 0.3774, 0.5931, 0.465], ["N", "2a", 0.2945, 0.3583, 0.818], ["N", "2a", 0.3861, 0.3716, 0.7308], ["N", "2a", 0.4398, 0.6378, 0.5543], ["N", "2a", 0.4578, 0.9595, 0.2419], ["Cl", "2a", 0.1334, 0.8341, 0.8381]], "relaxed_in": "r²SCAN+rVV10", "starting_structure": "a measured one from the Crystallography Open Database"}, "values": {"band_gap_eV": 3.01, "gap_type": "direct", "valence_top_at": "Γ", "conduction_bottom_at": "Γ", "least_direct_gap_eV": 3.01, "band_gap_with_spin_orbit_eV": 3.01}, "ground_state": {"method": "r²SCAN+rVV10", "program": "dft", "energy_above_hull_meV_per_atom": 420, "band_gap_eV": 2.17, "magnetic_order": "none"}, "notes_on_the_results": {"notes": ["Spin–orbit coupling doesn't change the gap in r²SCAN on this structure, and so is taken not to change HSE06's.", "The remaining notes are on the crystal's structure and ground state.", "Its volume ends 7% smaller than in the measured structure from which it began. The calculation leaves out thermal and zero-point expansion."]}, "run_times": {"this_property": ["HSE06 single point with band energies (60 atoms, 18 k-points, bands at 6 k-points): 53 s on 32 vCPUs (Intel Xeon).", "r²SCAN single point, 2 runs (60 atoms): 14 s (18 k-points) and 38 s (64 k-points) on 16 vCPUs (Intel Xeon).", "r²SCAN single point with band energies, 2 runs (60 atoms, 18 k-points): 21 s (bands at 11 k-points) and 51 s (bands at 66 k-points) on 16 vCPUs (Intel Xeon).", "r²SCAN+SOC single point with band energies (60 atoms, 18 k-points, with a search for the band edges over many further k-points): 4.1 min on 16 vCPUs (Intel Xeon).", "Together these used 2.1 vCPU-hours.", "Of these, the runs added for a study of the band edges with spin–orbit coupling (methods run: r²SCAN, r²SCAN+SOC) used 99 vCPU-minutes.", "A calculation may also rest on runs that weren't added for it."]}}